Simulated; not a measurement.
{"material": "amorphous SiO₂/largely crystalline HfO₂ with an oxide layer of 75% Mg and 25% Ga", "family": "dipole layers between amorphous silica and largely crystalline hafnia", "design": {"dopant": "Ga", "codopant": "Mg", "share": 75}, "added_cations_1e14_per_cm2": {"Ga": 1.81, "Mg": 5.44}, "method": "Learned potentials made this structure. NEP89 quenched the two films, and PET-MAD relaxed them, and then, with every mass set to 25 u, melted the middle of the stack at 5000 K, held it at 3200 K for 4.5 ps, cooled it to 1400 K in 9 ps and then to 100 K, and relaxed it. r²SCAN at 500 eV (PAW, Γ point, dipole correction) then relaxed it for up to 12 steps, towards 0.12 eV/Å. Atoms tagged 0 stayed where the potentials put them, and those tagged 2 moved as one body. The undoped stacks' and crystalline oxides' values were calculated beforehand in the DFT code, with the same PAW files. A threshold shift is the vacuum step of a blank, which is the same stack with a layer of HfO₂, less this stack's.", "check_against_measurements": "This method missed its check: for six elements, differences between mean shifts were 0.32 V off, where 0.25 was allowed and predicting no change gives 0.44. That supports a large change's direction, and not its size. The other quantities are unchecked. No measured shift was compared for Ga.", "limits": "There is no silicon channel, gate metal or fixed charge, and the layer was put at the interface by hand. The potentials have no explicit long-range electrostatics. PET-MAD's energies favour large dipoles more than r²SCAN's do, so it probably exaggerates differences between layers. The slab's free faces can set its gap. The melt's height is fixed by an assumed volume for each oxide, which the added thickness mostly repeats.", "note": "This is one small glass. Its step scatters from glass to glass by 0.6 to 1.2 V, depending on the layer, so only the mean of many is a prediction. A state's shares are as the DFT code divides it among the atoms, and another division would give other shares.", "zero_of_the_shifts": "The blank only adds HfO₂ to HfO₂, which should shift nothing, yet its vacuum step lies 0.26 ± 0.05 V from that of the stack with no layer, for an unknown cause. So the zero of these shifts is unsure by about that much, and those from the blank were mostly more negative than the measured ones. This layer's mean shift is negative from the blank and positive from the stack with no layer, so the calculation doesn't show which way it moves a threshold.", "threshold_shift_of_all_cells_V": {"mean": -0.257, "standard_error": 0.077, "cells": 128, "mean_from_the_stack_with_no_layer": 0.007}, "r2SCAN": {"vacuum_step_hafnia_less_silica_eV": -1.612, "slab_gap_eV": 3.971, "highest_filled_state_shares": {"O": 0.94, "Si": 0.0, "Hf": 0.03, "Ga": 0.01, "Mg": 0.02}, "lowest_empty_state_shares": {"O": 0.57, "Si": 0.01, "Hf": 0.24, "Ga": 0.08, "Mg": 0.1}, "threshold_shift_V": 0.042, "largest_force_left_eV_per_angstrom": 0.075, "dopants": {"Ga": {"effective_coordination_number": 4.33, "oxygen_bond_angstrom": 1.896, "share_of_its_oxygens_on_Si": 0.0, "share_of_its_oxygens_on_Hf": 0.89}, "Mg": {"effective_coordination_number": 4.06, "oxygen_bond_angstrom": 2.023, "share_of_its_oxygens_on_Si": 0.29, "share_of_its_oxygens_on_Hf": 0.81}}, "Si_O_Si_bridges": 44, "oxygens_on_one_Si": 8, "O_O_bonds": 0}, "structure_from_the_learned_potentials": {"cell_angstrom": [10.5, 10.5, 28.0], "elements": "O Si Si O O Si Si O O Si O O O O O O Si Si O O O O O Si O O O O O Si O O Si Si Si O O O O O Si O Si O O Si O Si O O O O O O Si Si Si O Si O Si O O O O O Si Si Si O O O O O O O Hf O O Hf Hf O Hf O Hf O O Hf O O O Hf O O Hf O Hf O O Hf O O O O Hf O O O Hf Hf O O O Hf O Hf O Hf O O O Hf O Hf O Hf O O O Hf O O Hf O O Hf O Hf O O O Hf O O Ga O Mg Mg Mg Ga O Mg O Mg O O Mg O O O O", "tags": "01110110100100100000110011110000010110001101001101000110001101001101100012212112121121211212222111121122221221122221211121122112121112212211212211111111111111111", "positions_angstrom": [[3.617, 1.126, 7.248], [0.302, 1.821, 11.52], [8.056, 0.763, 11.708], [7.992, 0.967, 10.094], [2.63, 7.328, 5.422], [6.812, 4.614, 10.77], [3.001, 1.195, 11.221], [6.095, 4.151, 5.659], [5.135, 7.862, 14.068], [1.507, 3.139, 6.045], [9.418, 0.23, 5.876], [0.295, 5.935, 10.754], [2.141, 4.634, 5.806], [0.182, 6.115, 5.868], [6.187, 3.253, 10.076], [10.441, 2.784, 5.712], [6.279, 2.517, 5.849], [1.749, 6.162, 6.198], [7.219, 9.412, 6.727], [8.988, 1.961, 7.799], [3.88, 10.362, 11.054], [9.48, 1.273, 12.297], [2.459, 2.173, 5.148], [8.832, 9.543, 6.828], [6.53, 4.268, 12.352], [8.748, 7.79, 13.464], [8.616, 7.454, 10.724], [2.3, 8.425, 9.938], [9.32, 8.074, 6.432], [2.61, 7.685, 8.517], [4.846, 8.746, 6.189], [6.202, 2.205, 7.448], [6.778, 5.261, 6.649], [8.935, 8.424, 11.965], [9.443, 6.507, 6.804], [10.493, 1.469, 9.924], [6.922, 1.608, 12.494], [1.699, 2.822, 7.64], [9.465, 6.393, 8.435], [7.808, 2.2, 5.397], [1.096, 8.55, 12.971], [6.004, 5.962, 10.352], [3.26, 8.761, 5.965], [0.967, 7.009, 13.475], [5.09, 1.649, 5.132], [9.194, 1.832, 6.174], [2.791, 1.758, 9.747], [3.38, 8.85, 11.081], [9.324, 9.931, 8.327], [8.365, 4.876, 10.423], [3.969, 6.852, 8.831], [2.619, 8.9, 7.443], [6.53, 4.688, 8.149], [2.676, 8.55, 12.523], [6.796, 2.993, 13.339], [3.077, 2.262, 8.276], [6.088, 8.315, 7.095], [6.265, 6.781, 6.604], [9.397, 6.138, 10.068], [1.572, 0.795, 11.889], [3.602, 1.123, 5.618], [3.743, 2.224, 12.187], [8.343, 5.433, 6.305], [1.749, 6.509, 7.805], [7.892, 9.672, 11.958], [10.492, 8.937, 11.864], [5.746, 3.326, 8.526], [9.236, 0.939, 9.038], [5.272, 7.236, 9.717], [5.972, 8.356, 8.728], [3.092, 10.142, 5.115], [4.138, 3.494, 8.376], [5.47, 2.717, 14.332], [0.208, 7.892, 20.862], [0.256, 9.643, 22.816], [1.25, 9.59, 19.266], [1.622, 9.642, 21.341], [3.755, 10.168, 15.707], [3.525, 8.19, 18.163], [6.871, 2.635, 21.36], [0.057, 4.372, 18.602], [5.46, 0.89, 20.871], [5.461, 1.031, 18.768], [9.503, 3.623, 17.02], [9.463, 4.386, 22.452], [1.232, 0.774, 17.065], [8.315, 9.639, 22.882], [3.557, 3.256, 13.789], [7.012, 4.124, 17.194], [7.982, 4.385, 21.073], [6.828, 1.164, 17.193], [6.871, 6.136, 21.36], [3.058, 9.64, 22.876], [8.317, 6.139, 22.882], [1.622, 2.641, 21.339], [6.295, 9.651, 19.09], [5.405, 7.758, 18.678], [4.714, 7.965, 11.053], [8.708, 8.253, 16.117], [6.874, 9.637, 21.355], [4.421, 3.046, 17.979], [5.952, 8.177, 16.792], [5.501, 2.635, 22.832], [5.455, 4.384, 20.873], [1.621, 6.142, 21.341], [2.737, 7.892, 21.057], [1.414, 6.268, 19.215], [7.985, 7.887, 21.068], [9.461, 7.888, 22.451], [7.081, 8.0, 14.693], [9.319, 2.32, 19.034], [5.457, 7.88, 20.873], [8.316, 2.635, 22.885], [9.463, 0.888, 22.45], [5.502, 6.133, 22.832], [2.585, 2.482, 17.453], [0.205, 4.39, 20.86], [5.717, 4.476, 18.666], [2.655, 2.312, 15.3], [2.951, 5.011, 13.248], [0.258, 2.641, 22.817], [8.348, 4.717, 15.646], [3.131, 7.066, 15.648], [4.204, 4.389, 22.454], [5.5, 9.637, 22.823], [2.567, 6.421, 17.484], [9.256, 9.684, 18.402], [2.739, 0.889, 21.055], [1.413, 2.568, 19.139], [4.204, 7.888, 22.454], [6.645, 6.222, 19.264], [0.916, 7.838, 17.058], [0.027, 0.727, 18.765], [2.735, 4.394, 21.058], [0.257, 6.139, 22.818], [10.306, 7.861, 18.772], [0.21, 0.895, 20.86], [4.205, 0.888, 22.452], [6.635, 2.657, 19.316], [4.37, 5.854, 18.15], [7.988, 0.887, 21.065], [10.342, 7.601, 15.279], [3.058, 2.64, 22.868], [3.058, 6.142, 22.873], [4.414, 8.458, 15.681], [3.62, 0.753, 18.241], [1.042, 5.154, 12.32], [7.615, 9.68, 17.057], [5.638, 0.855, 15.382], [7.978, 2.618, 17.807], [1.779, 4.448, 17.348], [1.944, 0.386, 15.17], [8.037, 3.301, 14.299], [3.429, 6.847, 13.7], [10.029, 5.712, 15.352], [7.075, 6.076, 15.185], [2.514, 9.756, 17.748], [6.863, 9.946, 15.119], [9.481, 6.077, 18.546], [0.908, 9.383, 14.366], [0.782, 3.246, 12.023]]}, "structure_after_r2SCAN": {"cell_angstrom": [10.5, 10.5, 28.0], "elements": "O Si Si O O Si Si O O Si O O O O O O Si Si O O O O O Si O O O O O Si O O Si Si Si O O O O O Si O Si O O Si O Si O O O O O O Si Si Si O Si O Si O O O O O Si Si Si O O O O O O O Hf O O Hf Hf O Hf O Hf O O Hf O O O Hf O O Hf O Hf O O Hf O O O O Hf O O O Hf Hf O O O Hf O Hf O Hf O O O Hf O Hf O Hf O O O Hf O O Hf O O Hf O Hf O O O Hf O O Ga O Mg Mg Mg Ga O Mg O Mg O O Mg O O O O", "tags": "01110110100100100000110011110000010110001101001101000110001101001101100012212112121121211212222111121122221221122221211121122112121112212211212211111111111111111", "positions_angstrom": [[3.617, 1.126, 7.248], [0.208, 1.766, 11.547], [7.943, 0.734, 11.665], [7.93, 0.96, 10.055], [2.63, 7.328, 5.422], [6.767, 4.595, 10.773], [2.912, 1.142, 11.196], [6.095, 4.151, 5.659], [4.861, 7.794, 14.007], [1.507, 3.139, 6.045], [9.418, 0.23, 5.876], [0.226, 5.895, 10.751], [2.141, 4.634, 5.806], [0.182, 6.115, 5.868], [6.165, 3.234, 10.073], [10.441, 2.784, 5.712], [6.279, 2.517, 5.849], [1.749, 6.162, 6.198], [7.219, 9.412, 6.727], [8.988, 1.961, 7.799], [3.809, 10.313, 11.157], [9.367, 1.214, 12.287], [2.459, 2.173, 5.148], [8.832, 9.543, 6.828], [6.457, 4.24, 12.342], [8.542, 7.744, 13.396], [8.499, 7.391, 10.679], [2.268, 8.412, 9.931], [9.32, 8.074, 6.432], [2.61, 7.685, 8.517], [4.846, 8.746, 6.189], [6.202, 2.205, 7.448], [6.778, 5.261, 6.649], [8.787, 8.382, 11.904], [9.443, 6.507, 6.804], [10.435, 1.472, 9.944], [6.792, 1.566, 12.438], [1.699, 2.822, 7.64], [9.465, 6.393, 8.435], [7.808, 2.2, 5.397], [0.934, 8.454, 12.919], [5.973, 5.953, 10.358], [3.26, 8.761, 5.965], [0.776, 6.919, 13.424], [5.09, 1.649, 5.132], [9.194, 1.832, 6.174], [2.757, 1.654, 9.701], [3.316, 8.799, 11.111], [9.324, 9.931, 8.327], [8.323, 4.828, 10.412], [3.969, 6.852, 8.831], [2.619, 8.9, 7.443], [6.53, 4.688, 8.149], [2.522, 8.447, 12.495], [6.604, 2.93, 13.306], [3.077, 2.262, 8.276], [6.088, 8.315, 7.095], [6.265, 6.781, 6.604], [9.339, 6.098, 10.047], [1.485, 0.739, 11.88], [3.602, 1.123, 5.618], [3.624, 2.241, 12.098], [8.343, 5.433, 6.305], [1.749, 6.509, 7.805], [7.761, 9.639, 11.879], [10.347, 8.874, 11.811], [5.746, 3.326, 8.526], [9.2, 0.933, 9.034], [5.263, 7.241, 9.721], [5.972, 8.356, 8.728], [3.092, 10.142, 5.115], [4.138, 3.494, 8.376], [5.236, 2.653, 14.238], [-0.266, 7.792, 20.76], [-0.218, 9.543, 22.715], [0.82, 9.492, 19.17], [1.148, 9.542, 21.24], [3.506, 10.138, 15.614], [3.123, 8.102, 18.12], [6.397, 2.535, 21.259], [-0.308, 4.291, 18.509], [4.986, 0.79, 20.77], [5.044, 0.925, 18.664], [9.175, 3.498, 16.955], [8.989, 4.286, 22.351], [0.861, 0.677, 16.955], [7.841, 9.539, 22.78], [3.308, 3.173, 13.736], [6.666, 4.052, 17.123], [7.508, 4.285, 20.972], [6.428, 1.06, 17.093], [6.397, 6.036, 21.258], [2.584, 9.54, 22.775], [7.843, 6.039, 22.78], [1.148, 2.541, 21.238], [5.873, 9.557, 19.017], [4.998, 7.658, 18.594], [4.671, 7.95, 11.056], [8.391, 8.134, 16.046], [6.4, 9.537, 21.254], [4.039, 2.949, 17.827], [5.622, 8.098, 16.73], [5.027, 2.535, 22.731], [4.981, 4.285, 20.772], [1.147, 6.042, 21.24], [2.263, 7.792, 20.956], [0.981, 6.174, 19.109], [7.511, 7.787, 20.967], [8.987, 7.788, 22.35], [6.81, 7.908, 14.59], [8.864, 2.173, 18.947], [4.983, 7.781, 20.772], [7.842, 2.535, 22.784], [8.989, 0.788, 22.349], [5.028, 6.034, 22.731], [2.196, 2.389, 17.355], [-0.269, 4.29, 20.759], [5.313, 4.377, 18.557], [2.365, 2.232, 15.221], [2.77, 4.945, 13.242], [-0.216, 2.541, 22.716], [8.07, 4.665, 15.621], [2.825, 7.039, 15.599], [3.73, 4.289, 22.353], [5.026, 9.538, 22.721], [2.184, 6.345, 17.392], [8.849, 9.584, 18.308], [2.265, 0.789, 20.954], [0.978, 2.474, 19.035], [3.73, 7.788, 22.353], [6.223, 6.118, 19.173], [0.554, 7.758, 16.972], [-0.384, 0.634, 18.659], [2.261, 4.294, 20.956], [-0.217, 6.039, 22.717], [9.886, 7.756, 18.65], [-0.264, 0.795, 20.758], [3.731, 0.788, 22.351], [6.198, 2.554, 19.216], [3.979, 5.763, 18.034], [7.514, 0.788, 20.964], [10.032, 7.525, 15.169], [2.584, 2.54, 22.767], [2.584, 6.042, 22.772], [4.124, 8.416, 15.6], [3.187, 0.672, 18.205], [0.89, 5.091, 12.327], [7.255, 9.574, 16.963], [5.363, 0.77, 15.28], [7.575, 2.51, 17.7], [1.42, 4.364, 17.27], [1.667, 0.318, 15.088], [7.801, 3.196, 14.332], [3.19, 6.762, 13.685], [9.763, 5.631, 15.259], [6.784, 5.986, 15.066], [2.109, 9.66, 17.692], [6.588, 9.848, 15.022], [9.066, 5.975, 18.383], [0.696, 9.282, 14.306], [0.696, 3.168, 12.113]]}, "run_times": ["melt and quench of 2 cells with the learned potential PET-MAD, 64 runs (161 atoms): 2,047 to 5,762 s each on 4 vCPUs (AMD EPYC, Intel Xeon).", "r²SCAN relaxation, 128 runs (161 atoms): 95 to 1,109 s each on 16 vCPUs (AMD EPYC, Intel Xeon).", "HSE06 single point, 4 runs (161 atoms): 437 to 727 s each on 16 vCPUs (AMD EPYC, Intel Xeon)."]}